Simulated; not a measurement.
{"formula": "Rh2Pd5Pt5", "space_group": "C2/m", "property": "relaxed structure and formation energy", "method": {"name": "r²SCAN", "program": "dft", "known_error": "On alloys and other crystals with few anions or none in our tests, it missed measured formation enthalpies by 0.05 eV per atom and volumes by 1.5% on average. Its competing phases and elements may have used any of our builds. Put on one zero, their energies agreed within 0.13 meV per atom in nine of ten, but about one magnetic run in fifty ended in another state."}, "notes": ["A learned potential took the relaxation's first steps, and DFT finished it. No distortion of lower symmetry was looked for, except any that an order of spins or orbitals brings, so the crystal may be unstable against one.", "The values with spin–orbit coupling rest on a further run, with no atom moved and the spins started along c. All the others leave it out.", "The hull is built from a list of measured and predicted phases of these elements, in the same method. Most of those were relaxed by a learned potential and then loosely by DFT, which in a few left the potential's cell as it was.", "In our tests the cohesive energies of 22 transition metals missed by 0.4 eV per atom on average, and a compound carries its elements' errors in proportion.", "The states at the Fermi level are averaged over about 0.1 eV.", "A label such as Pd1 counts that element's sites, in the structure's order.", "The formation energy is relative to fcc Rh, fcc Pd (ferromagnetic in r²SCAN, unlike the real metal; the moments lower that metal by about 10 meV per Pd atom) and fcc Pt.", "Our list of phases has no other structure of this formula, so none was compared.", "The magnetic orders were compared without spin–orbit coupling, which is strong on Rh, and can change which is lowest.", "r²SCAN can give a metal moments that are too large, or that the real one lacks, and can choose the wrong order."], "structure": {"cell": {"a": 11.675, "b": 3.913, "c": 8.761, "beta": 116.25}, "sites": [["Rh", "4i", 0.1708, 0, 0.4993], ["Pd", "2a", 0, 0, 0], ["Pd", "4i", 0.0822, 0, 0.745], ["Pd", "4i", 0.2508, 0, 0.2529], ["Pt", "2d", 0, 0.5, 0.5], ["Pt", "4i", 0.3344, 0, 0.0013], ["Pt", "4i", 0.4146, 0, 0.7445]], "relaxed_in": "r²SCAN", "before_relaxation": {"source": "a calculated one from the Alexandria database", "space_group": "C2/m", "cell": {"a": 11.781, "b": 3.947, "c": 8.802, "beta": 116.37}, "sites": [["Rh", "4i", 0.1696, 0, 0.4993], ["Pd", "2a", 0, 0, 0], ["Pd", "4i", 0.0825, 0, 0.7462], ["Pd", "4i", 0.251, 0, 0.2527], ["Pt", "2d", 0, 0.5, 0.5], ["Pt", "4i", 0.334, 0, 0.0004], ["Pt", "4i", 0.4146, 0, 0.7448]]}}, "values": {"formation_energy_eV_per_atom": -0.014, "energy_above_hull_meV_per_atom": 21, "cohesive_energy_eV_per_atom": 5.0, "band_gap_eV": 0.0, "states_at_fermi_level_per_eV_per_atom": 1.1, "unenhanced_sommerfeld_coefficient_mJ_per_K2_per_mol_of_atoms": 2.58, "density_g_per_cm3": 15.85, "volume_Å3_per_atom": 14.96, "magnetic_order": "ferromagnetic", "kind_of_order_is_decided_in_this_method": true, "net_moment_μB_per_formula_unit": 6.47, "formation_energy_with_spin_orbit_eV_per_atom": -0.015, "band_gap_with_spin_orbit_eV": 0.0, "states_at_fermi_level_with_spin_orbit_per_eV_per_atom": 1.24, "dimensions_of_bonding": 3, "is_polar": false, "nearest_neighbours_Å": {"Rh–Rh": 2.69, "Rh–Pt": 2.7, "Rh–Pd": 2.71, "Pt–Pt": 2.73, "Pd–Pt": 2.75}, "neighbours": {"Rh": "2 Rh at 2.69 Å, 5 Pt (1 at 2.70, 2 at 2.74 and 2 at 2.80 Å) and 5 Pd at 2.71 to 2.78 Å [cuboctahedron]", "Pd1": "8 Pt (4 at 2.75 and 4 at 2.80 Å) and 4 Pd (2 at 2.78 and 2 at 2.79 Å) [cuboctahedron]", "Pd2": "7 Pt at 2.75 to 2.80 Å, 3 Pd (2 at 2.76 and 1 at 2.79 Å) and 2 Rh at 2.77 and 2.78 Å [cuboctahedron]", "Pd3": "3 Rh (1 at 2.71 and 2 at 2.76 Å), 6 Pt at 2.75 to 2.80 Å and 3 Pd (2 at 2.76 and 1 at 2.78 Å) [cuboctahedron]", "Pt1": "2 Pt at 2.73 Å, 6 Pd at 2.75 Å and 4 Rh at 2.80 Å [cuboctahedron]", "Pt2": "8 Pd at 2.75 to 2.80 Å and 4 Pt (2 at 2.77 and 2 at 2.79 Å) [cuboctahedron]", "Pt3": "3 Rh (1 at 2.70 and 2 at 2.74 Å), 3 Pt (1 at 2.73 and 2 at 2.79 Å) and 6 Pd (2 at 2.76, 2 at 2.77 and 2 at 2.80 Å) [cuboctahedron]"}, "lowest_mixture_of_other_formulas": [{"formula": "PdPt", "space_group": "R-3m", "share_of_atoms": 0.556, "formation_energy_eV_per_atom": -0.04, "structure_is_from": "the Materials Project"}, {"formula": "Pd5Pt3", "space_group": "R-3m", "share_of_atoms": 0.222, "formation_energy_eV_per_atom": -0.035, "structure_is_from": "Alexandria"}, {"formula": "Rh3Pt", "space_group": "I4/mmm", "share_of_atoms": 0.222, "formation_energy_eV_per_atom": -0.023, "structure_is_from": "the Materials Project"}], "energy_above_that_mixture_meV_per_atom": 21}, "run_times": {"relaxation_and_ground_state": ["The learned potential PET-MAD, first guess at the structure, which DFT may not use (12 atoms): 13 s on 4 vCPUs (AMD EPYC).", "r²SCAN single point, 2 runs (12 atoms): 23 s (54 k-points, spin-polarised) and 30 s (240 k-points, light settings) on 4 vCPUs (Intel Xeon).", "r²SCAN single point, 42 runs (spin-polarised): from 7 s (12 atoms, 240 k-points, light settings) to 2.5 min (24 atoms, 144 k-points, light settings) on 16 vCPUs, summing to 37 min.", "r²SCAN relaxation, 2 runs (spin-polarised): 38 s (12 atoms, 240 k-points, 5 steps) and 59 s (24 atoms, 324 k-points, 4 steps) on 16 vCPUs.", "r²SCAN single point, 5 runs (24 atoms, spin-polarised, light settings): from 59 s (144 k-points) to 4.5 min (120 k-points) on 16 vCPUs, summing to 13 min.", "r²SCAN single point with band energies (12 atoms, 648 k-points, bands at 314 k-points, spin-polarised): 82 s on 16 vCPUs (Intel Xeon).", "r²SCAN single point with density of states (12 atoms, 108 k-points, 864-point k-mesh for the density of states, spin-polarised): 17 s on 16 vCPUs (AMD EPYC).", "r²SCAN+SOC single point with density of states (12 atoms, 108 k-points, 864-point k-mesh for the density of states): 2.6 min on 16 vCPUs (Intel Xeon).", "Together these used 15 vCPU-hours."]}}